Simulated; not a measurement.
{"formula": "La2NiGe2", "space_group": "C2/m", "property": "orbital make-up of the electronic states", "method": {"name": "r²SCAN, with Löwdin's projections of the states", "program": "our DFT code", "known_error": "In our tests on 61 crystals, our DFT code and VASP agreed within 0.05 eV on a centre and 1 point on a share nine times in ten, but another choice of orbitals often changes a share by 10 to 60% of itself, and typically moves a centre by 0.1 eV, or by 0.3 for an early metal's d and 0.7 for a metal's p."}, "notes": ["Our DFT code projects the states on free atoms' orbitals, made orthogonal by Löwdin's method, and our own script averages over energy, so counts and shares are approximate.", "A shell's centre is the mean energy of the middle 80% of its filled states, over all its element's atoms, and its marks are the means around their 10% and 90% points. Its count includes its share of the bonds, so a formally empty shell has one too.", "Energies are from the Fermi level, and states are counted down to −12 eV, or −17 for La 5d, Ge 4s and Ge 4p. A shell may have gaps between its marks, so its centre is a mean and needn't be a level. Weight in a distant band can pull a mark far out, and the centre too.", "Densities of states are of both spins, and are converged to about 5%, except beside narrow peaks and in dips. Those at the Fermi level are averaged over about 0.1 eV, so beside a steep edge they take in its tail.", "The rest of the states lies in shells that aren't named, such as most elements' outer s, or in no orbital, as between the atoms. Most metals' empty p shells aren't projected on, so their neighbours' counts and shares take in part of that weight.", "The d shell of La is wide enough to take in part of the neighbours' states, so its weight in the filled states and at the Fermi level can be too high.", "The f shell of La is empty in the free atom, so its count is mixed in from other states, and its weight in the filled states and at the Fermi level depends much on the projection."], "caution": "The crystal's structure or ground state is in some doubt; see the notes after the results.", "values": {"filled_shells": {"La 5d": {"electrons_per_atom": 2.2, "centre_eV": -2.1, "lower_mark_eV": -7.1, "upper_mark_eV": -0.3}, "La 4f": {"electrons_per_atom": 0.2, "centre_eV": -1.47, "lower_mark_eV": -4.5, "upper_mark_eV": -0.2}, "Ni 3d": {"electrons_per_atom": 8.8, "centre_eV": -1.81, "lower_mark_eV": -2.8, "upper_mark_eV": -0.8}, "Ge 4s": {"electrons_per_atom": 1.4, "centre_eV": -8.34, "lower_mark_eV": -9.4, "upper_mark_eV": -5.6}, "Ge 4p": {"electrons_per_atom": 2.9, "centre_eV": -2.31, "lower_mark_eV": -4.6, "upper_mark_eV": -0.6}}, "states_at_the_fermi_level_per_eV_per_atom": 0.69, "mean_states_per_eV_per_atom_in_ranges_from_the_fermi_level": {"−1.5 to 0 eV": 0.93, "−0.3 to 0 eV": 0.67, "0 to 0.3 eV": 0.64, "0 to 1.5 eV": 0.6}, "shares_at_the_fermi_level_percent": {"La 5d": 48, "Ge 4p": 21, "Ni 3d": 18, "La 4f": 5, "Ge 4s": 1, "the rest": 7}, "states_at_the_fermi_level_per_eV_per_atom_of_its_element": {"La 5d": 0.83, "La 4f": 0.088, "Ni 3d": 0.62, "Ge 4s": 0.018, "Ge 4p": 0.36}}, "structure": {"cell": {"a": 11.44, "b": 4.278, "c": 10.601, "beta": 117.74}, "sites": [["La", "4i", -0.0071, 0, 0.1578], ["La", "4i", 0.192, 0, 0.6095], ["Ni", "4i", 0.288, 0, 0.1583], ["Ge", "4i", 0.3159, 0, 0.9357], ["Ge", "4i", 0.4959, 0, 0.6231]], "relaxed_in": "r²SCAN", "starting_structure": "a guess, made by putting other elements into a structure that a learned potential had relaxed, and scaling its cell"}, "ground_state": {"method": "r²SCAN", "program": "our DFT code", "energy_above_hull_meV_per_atom": 54, "magnetic_order": "ferromagnetic", "kind_of_order_is_decided_in_this_method": false}, "notes_on_the_results": {"notes": ["Within 1.5 eV of the Fermi level the density of states, per eV and atom and averaged over about 0.1 eV, is highest (1.44) at the lower end of that range. Within 1.5 eV of the Fermi level it is lowest (0.49) at +0.80 eV.", "The remaining notes are on the crystal's structure and ground state.", "Another structure of this formula, one from Alexandria in space group C2/m too but with its atoms arranged differently, lies 30 meV per atom below the crystal.", "The magnetic order is undecided, since the lowest states are too close to rank with confidence. DFT often gives a metal weak moments that the real one lacks, so this one's may not be real."]}, "run_times": {"this_property": ["Our DFT code, r²SCAN single point with density of states (10 atoms, 9×9×9 k-mesh, 17×17×17 k-mesh for the density of states, spin-polarised): 6.5 min on 16 vCPUs (AMD EPYC)."]}}